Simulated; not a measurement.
{"formula": "Hf2BN", "space_group": "Cmcm", "property": "plasma frequency and Fermi velocity", "method": {"name": "r²SCAN", "program": "The DFT code and BoltzTraP2 26.3.1", "known_error": "In our tests on 28 metals, its plasma frequencies missed the measured ones by 13% in the median and were mostly too high, most of all in the magnets Fe and FeSn, at 1.7 and 2.6 times the measured."}, "notes": ["BoltzTraP2 interpolated the bands from 2498 irreducible k-points. The sums over the Fermi surface are at 300 K, without spin–orbit coupling. The plasma frequency is Drude's, unscreened. All electrons are taken to have one mean free path λ, which isn't calculated. Correlations that make electrons heavier are left out."], "values": {"plasma_frequency_eV": 4.28, "rms_fermi_velocity_1e5_m_per_s": 6.15, "resistivity_times_mean_free_path_1e-16_ohm_m2": 17.5, "lowest_plasma_frequency_eV": 3.78, "highest_plasma_frequency_eV": 4.79, "resistivity_times_mean_free_path_along_best_axis_1e-16_ohm_m2": 15.1, "resistivity_times_mean_free_path_along_worst_axis_1e-16_ohm_m2": 21.2}, "structure": {"cell": {"a": 3.335, "b": 18.516, "c": 3.18}, "sites": [["Hf", "4c", 0, 0.0721, 0.25], ["Hf", "4c", 0, 0.3083, 0.25], ["B", "4c", 0, 0.4748, 0.25], ["N", "4c", 0, 0.1908, 0.25]], "relaxed_in": "r²SCAN", "starting_structure": "a calculated one from the Alexandria database"}, "ground_state": {"method": "r²SCAN", "program": "dft", "energy_above_hull_meV_per_atom": 63, "magnetic_order": "none"}, "notes_on_the_results": {"notes": ["The plasma frequency is 4.79 eV along c, 4.23 along a and 3.78 along b, with a root mean square of 4.28. On their own k-mesh, these sums have 0.23 states per eV and atom at the Fermi level.", "The resistivity times λ is 15.1 × 10⁻¹⁶ Ω m² along c, 17.3 along a and 21.2 along b, with a harmonic mean of 17.5."]}, "run_times": {"this_property": ["r²SCAN single point with band energies (8 atoms, 480 k-points, bands at 144 k-points): 20 s on 4 vCPUs (AMD EPYC).", "r²SCAN single point with band energies, 6 runs (8 atoms, 480 k-points): from 11 s (bands at 320 k-points) to 48 s (bands at 2,498 k-points) on 16 vCPUs (AMD EPYC), summing to 1.9 min.", "BoltzTraP2, band interpolation and Boltzmann transport, 4 runs (8 atoms, 4 bands): from 7 s (371 irreducible k-points) to 38 s (2,498 irreducible k-points) on 4 vCPUs (AMD EPYC), summing to 64 s.", "Together these used 35 vCPU-minutes."]}}